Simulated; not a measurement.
{"formula": "TiCoCuIn", "space_group": "F-43m", "property": "magnetic ground state among collinear orders", "method": {"name": "r²SCAN", "program": "dft", "known_error": "On metals of V to Ni other than oxides and halides in our tests, it told rightly whether a magnet has a net moment or is an antiferromagnet in 82 of 96, made strong magnets' net moments 14% too large on average, and gave moments to 13 of 22 that have no magnetic order. Its competing phases and elements may have used any of our builds. Put on one zero, their energies agreed within 0.13 meV per atom in nine of ten, but about one magnetic run in fifty ended in another state."}, "notes": ["The moments are spins alone, and a site's is that within a sphere whose radius is about 0.4 of its atom's shortest bond.", "r²SCAN puts the magnetic metals Cr, Fe and Co too low in energy beside many of their compounds, so one that has been made can seem unstable, most of all where that element is among its competing phases.", "Plain r²SCAN's moments in the antiferromagnetic metals that we tested were about right where the measured ones are large, but 1 to 2 μB too high where those are about 2 μB or less. Plain r²SCAN also gives moments, small or large, to many metals that have no magnetic order."], "caution": "Some of these results are doubtful; see the notes after them.", "structure": {"cell": {"a": 6.157}, "sites": [["Ti", "4a", 0, 0, 0], ["Co", "4c", 0.25, 0.25, 0.25], ["Cu", "4d", 0.75, 0.75, 0.75], ["In", "4b", 0.5, 0.5, 0.5]], "relaxed_in": "r²SCAN", "starting_structure": "a calculated one from the Open Quantum Materials Database"}, "values": {"magnetic_order": "antiferromagnetic", "kind_of_order_is_decided_in_this_method": true, "net_moment_μB_per_formula_unit": 0.0, "site_moments_μB": {"Ti": [0.08, -0.08], "Co": [1.56, -1.56]}, "list_of_orders": [{"order": "the ground state's order (spins opposed in half of the Co–Co pairs at 4.36 Å and all at 6.17 Å)", "energy_meV_per_magnetic_atom": -51}, {"order": "spins opposed in 2/3 of the Co–Co pairs at 4.36 Å and 1/3 at 6.17 Å", "energy_meV_per_magnetic_atom": -35}, {"order": "spins opposed in 2/3 of the Co–Co pairs at 4.36 Å and none at 6.17 Å", "energy_meV_per_magnetic_atom": -26}, {"order": "parallel spins", "energy_meV_per_magnetic_atom": 0}]}, "ground_state": {"method": "r²SCAN", "program": "dft", "energy_above_hull_meV_per_atom": 62}, "notes_on_the_results": {"notes": ["By their coarse meshes of k-points, the list's energies can be several meV off.", "Spins are opposed in half of the Co–Co pairs at 4.35 Å and in all at 6.16 Å. The spins form alternating (111) layers, 3.6 Å apart.", "This is the lowest state found from five collinear starts. The list's distances and energies, per Co, are from rougher runs with fewer k-points, on the structure relaxed from parallel spins. With the two compared states relaxed and with the full k-points, this state lies 49 meV per Co below parallel spins. The list leaves out the state without moments, which lies at +256.", "In its magnetic order, a distortion shifts atoms by up to 0.01 Å, which is averaged out in the structure that is given."]}}